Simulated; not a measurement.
{"what": "The passage of one Ca atom through monolayer 1H-MoS₂ with a 21.8° tilt boundary of pentagons and heptagons, with Mo–Mo bonds.", "series": ["Metals through monolayer 1H-MoS₂ with a 21.8° tilt boundary of pentagons and heptagons, with Mo–Mo bonds (the metal changes)", "Ca through openings in monolayer 1H-MoS₂ (the opening changes)"], "method": "Plane-wave PAW DFT in our DFT code, with a smooth cutoff about 450 eV, Gaussian smearing of 0.01 eV, a dipole correction and a search for lower electronic states at each minimum and top. Structures, and every value that names no other method, are from r²SCAN+rVV10 on Γ alone, at its own lattice constant. The values of HSE06+rVV10, rev-vdW-DF2, RPBE are single points at those structures, and not their own minima or saddles. HSE06's rVV10 has our DFT code's own fitted damping. RPBE has no dispersion. Each value under energies includes the change that r²SCAN+rVV10 gave on a Γ-centred 3×3 k-mesh. The periodic cell is neutral, with one guest, and the sheet free-standing, with no substrate, metal film or field. Energies are static, with no zero-point or thermal terms, and with collinear spin and no spin–orbit coupling.", "search": "The learned potential PET-MAD-S 1.6 proposed the structures: it dropped the atom on up to ten spots of each face (or of one, where they're alike) and put it at 16 random places in the sheet, all within 2.6 Å of the defect's middle, and relaxed 8 ways through, of which 1 had its minima relaxed in DFT. The minima and tops given here were then relaxed in r²SCAN+rVV10, with every atom free and the cell fixed, the tops by a climbing elastic band. The atom was also dropped into the widest channel in r²SCAN+rVV10 itself. The path is the lowest over all those hops, which may be joined through copies by symmetry. Hops that looked far lower than the highest weren't climbed. No path was tried on which the atom stays behind in place of one of the sheet's, so a lower route may exist.", "lab_check": "The barriers are unchecked, as we found no measured one for a metal's passage through a known opening. Against related measurements, mostly on supported sheets or bulk crystals, r²SCAN+rVV10 missed two of our marks. Taking a top under the free atom's energy plus 0.3 eV as passable, it gave 4 of 5 reported outcomes (3 of them inferred with DFT's help), but not the only one that was blocked, Au at bilayer silica. For K on graphene it gave a binding 46% (0.46 eV) stronger, and a height just over 7% lower, than those on graphite, against marks of 25% and 7%. It met our marks on 6 bond lengths in graphene's holes (1.2% off on average; 4 are EXAFS fits of N-doped carbon powders) and on adatoms' sites and magnetism (5 of 6 right, but not Co's site).", "known_errors": "The search can miss a lower path or minimum. A second one, with other random starts and twice the effort, moved 5 of 58 random cases' barriers by over 0.1 eV: one down by 0.4 eV (53%), and four up by 8 to 14%. Another learned potential led DFT to a barrier over 0.1 eV lower in 2 of 27 (by 4 to 5%), and to such a deeper minimum in 1 of 28 (by 7% of its binding). Cells about twice as large moved 10 barriers by 0.05 eV on average (1.5% of their mean, but 45% of the smallest), and their binding energies by up to 7%, though the cases that depend most on the k-mesh weren't among them. In 4 cases VASP, on the same structures, differed by up to 0.02 eV in the barrier (at most 8%) and up to 0.13 eV in the binding energy (29% of that one).", "definitions": "A minimum counts if the guest has pulled none of the sheet's atoms from its place and lies within 3.4 Å of the defect's axis, or else only where no other was found. A landing is the lowest such one that an atom dropped from that side relaxed into, which can lie within the sheet, or at which the proposed paths stopped at over 2.1 Å from the middle on that side, if the way from there has the same top. A barrier is the path's top over that landing, so it leaves out the energy to get away again afterwards. The binding energy is the free atom's and the empty sheet's, less that of the deepest minimum that counts, which needn't lie on the path. A height is over the sheet's middle plane, as that lies about the atom. The solid metal is fcc Ca.", "doubts": ["Some of these results are doubtful; see the notes after them."], "empty_sheet": {"cell": "Mo40S80", "unstrained_lattice_constant_A": 3.172, "faces_are_alike": true, "widest_straight_channel_radius_to_the_nuclei_A": 2.07, "cell_moment_muB": {"r²SCAN+rVV10": 0.0, "HSE06+rVV10": 0.0, "rev-vdW-DF2": 0.0, "RPBE": 0.0}, "highest_filled_and_lowest_empty_level_from_the_upper_vacuum_eV": {"r²SCAN+rVV10": [-5.43, -5.31], "HSE06+rVV10": [-5.77, -5.17]}, "about": "The cell holds two opposed boundaries, 10.5 Å apart, and its sides were relaxed before the guest came. The second has the other element's like bonds, and the levels can be its."}, "free_atom_moment_muB": {"r²SCAN+rVV10": 0.0, "HSE06+rVV10": 0.0, "rev-vdW-DF2": 0.0, "RPBE": 0.0}, "energies": {"barrier_from_above_eV": {"r²SCAN+rVV10": 5.38, "HSE06+rVV10": 5.2, "rev-vdW-DF2": 5.14, "RPBE": 5.53}, "binding_energy_eV": {"r²SCAN+rVV10": 4.96, "HSE06+rVV10": 5.0, "rev-vdW-DF2": 4.28, "RPBE": 3.7}, "top_over_the_free_atom_eV": {"r²SCAN+rVV10": 0.42, "HSE06+rVV10": 0.19, "rev-vdW-DF2": 0.86, "RPBE": 1.83}, "deepest_minimum_over_the_solid_metal_eV": {"r²SCAN+rVV10": -2.73}, "top_over_the_solid_metal_eV": {"r²SCAN+rVV10": 2.66}, "deepest_minimum_over_an_adatom_on_the_perfect_sheet_eV": {"r²SCAN+rVV10": -3.2, "HSE06+rVV10": -3.46, "rev-vdW-DF2": -2.93, "RPBE": -2.95}, "top_over_an_adatom_on_the_perfect_sheet_eV": {"r²SCAN+rVV10": 2.18, "HSE06+rVV10": 1.74, "rev-vdW-DF2": 2.21, "RPBE": 2.58}}, "agreement": {"barrier_from_above": "The 4 functionals span 0.39 eV (7% of r²SCAN+rVV10's value), and agree on the sign.", "binding_energy": "The 4 functionals span 1.30 eV (26% of r²SCAN+rVV10's value), and agree on the sign.", "top_over_the_free_atom": "The 4 functionals span 1.64 eV (390% of r²SCAN+rVV10's value), and agree on the sign."}, "rates": {"about": "log₁₀ of the passages a second of an atom at the upper landing, by Arrhenius's law with an assumed, and not calculated, attempt frequency of 10¹³ per second. It leaves out getting away on the far side, and the atom's leaving by easier ways.", "at_100_C": {"r²SCAN+rVV10": -59.7, "HSE06+rVV10": -57.2, "rev-vdW-DF2": -56.4, "RPBE": -61.7, "spread_in_decades": 5.3}, "at_400_C": {"r²SCAN+rVV10": -27.3, "HSE06+rVV10": -25.9, "rev-vdW-DF2": -25.5, "RPBE": -28.4, "spread_in_decades": 2.9}}, "landing_from_above": {"height_A": 2.7, "nearest_neighbours_A": {"S": [2.67, 2.67, 2.77], "Mo": [3.2, 3.2]}, "guest_hirshfeld_moment_muB": 0.0, "guest_bader_charge_e": 1.52, "largest_move_of_a_sheet_atom_A": 0.13, "cell_moment_muB": {"r²SCAN+rVV10": 0.0, "HSE06+rVV10": 0.0, "rev-vdW-DF2": 0.0, "RPBE": 0.0}, "highest_filled_and_lowest_empty_level_from_the_upper_vacuum_eV": {"r²SCAN+rVV10": [-5.01, -4.76], "HSE06+rVV10": [-5.34, -4.63]}}, "top_of_the_path": {"height_A": -0.0, "nearest_neighbours_A": {"Mo": [2.51, 2.55, 2.59, 2.64], "S": [2.6, 2.6, 2.76, 2.76, 2.79, 2.79]}, "guest_hirshfeld_moment_muB": 0.07, "guest_bader_charge_e": 1.1, "largest_move_of_a_sheet_atom_A": 0.4, "cell_moment_muB": {"r²SCAN+rVV10": 0.0, "HSE06+rVV10": 0.0, "rev-vdW-DF2": 0.0, "RPBE": 0.0}, "highest_filled_and_lowest_empty_level_from_the_upper_vacuum_eV": {"r²SCAN+rVV10": [-5.53, -5.38], "HSE06+rVV10": [-5.87, -5.34]}, "energy_of_bending_the_sheet_alone_eV": 2.88}, "path": {"about": "From above to below, in r²SCAN+rVV10, without the finer mesh. Energies count from the landing from above, and the images' include the smearing's entropy.", "steps": [{"minimum_eV": 0.0, "height_A": 2.7, "nearest_neighbours_A": {"S": [2.67, 2.67, 2.77], "Mo": [3.2, 3.2]}}, {"hop": "climbed", "top_eV": 5.4, "images_height_A": [2.7, 2.28, 1.53, 0.68, -0.0, -0.7, -1.67, -2.28, -2.7], "images_eV": [0.0, 0.73, 3.42, 5.24, 5.45, 5.22, 2.86, 0.73, 0.0], "images_cell_moment_muB": [0.0, 0.0, 0.0, 0.0, 0.0, 0.0, 0.0, 0.0, 0.0]}, {"minimum_eV": 0.0, "height_A": -2.7, "nearest_neighbours_A": {"S": [2.67, 2.67, 2.77], "Mo": [3.2, 3.2]}}], "crosses_this_far_from_the_axis_A": 0.1}, "structures": {"about": "Cartesian positions in Å, from r²SCAN+rVV10, of the guest and of 24 of the sheet's atoms about its way.", "cell": [[16.932, 0.0, 0.0], [0.0, 20.971, 0.0], [0.0, 0.0, 17.0]], "empty": ["Mo 1.95 1.17 0.00", "S 0.56 2.29 1.57", "S 0.56 2.29 -1.57", "S -2.35 -3.32 1.53", "S -2.35 -3.32 -1.53", "Mo -1.20 -1.83 0.00", "S -4.81 1.44 1.61", "S -4.81 1.44 -1.61", "Mo -1.20 1.83 0.00", "S -2.35 3.32 1.53", "S -2.35 3.32 -1.53", "Mo -3.78 0.00 0.00", "S -1.87 0.00 1.51", "S -1.87 0.00 -1.51", "Mo 1.17 4.10 0.00", "S 3.65 1.44 1.61", "S 3.65 1.44 -1.61", "Mo 1.17 -4.10 0.00", "Mo 1.95 -1.17 0.00", "S 0.56 -2.29 1.58", "S 0.56 -2.29 -1.57", "S 3.65 -1.44 1.61", "S 3.65 -1.44 -1.61", "Mo 4.69 0.00 0.00"], "landing_from_above": ["Ca 0.72 0.00 2.72", "Mo 1.88 1.19 0.00", "S 0.55 2.41 1.59", "S 0.53 2.34 -1.57", "S -2.37 -3.38 1.56", "S -2.38 -3.35 -1.53", "Mo -1.21 -1.92 0.03", "S -4.81 1.46 1.65", "S -4.80 1.43 -1.56", "Mo -1.21 1.92 0.03", "S -2.37 3.38 1.56", "S -2.38 3.35 -1.53", "Mo -3.76 0.00 0.06", "S -1.80 0.00 1.56", "S -1.82 0.00 -1.42", "Mo 1.18 4.14 0.00", "S 3.60 1.45 1.63", "S 3.62 1.43 -1.59", "Mo 1.18 -4.14 0.00", "Mo 1.88 -1.19 0.00", "S 0.55 -2.41 1.59", "S 0.53 -2.34 -1.57", "S 3.60 -1.45 1.63", "S 3.62 -1.44 -1.59", "Mo 4.65 0.00 0.04"], "top_of_the_path": ["Ca 0.07 0.03 0.00", "Mo 2.26 1.25 0.00", "S 0.52 2.29 1.52", "S 0.52 2.30 -1.52", "S -2.49 -3.48 1.61", "S -2.49 -3.48 -1.61", "Mo -1.49 -2.10 0.00", "S -4.88 1.46 1.61", "S -4.88 1.46 -1.61", "Mo -1.50 2.10 0.00", "S -2.49 3.48 1.61", "S -2.49 3.48 -1.61", "Mo -3.90 0.00 0.00", "S -2.04 -0.01 1.53", "S -2.04 -0.01 -1.53", "Mo 1.17 4.11 0.00", "S 3.85 1.44 1.66", "S 3.85 1.44 -1.66", "Mo 1.18 -4.09 0.00", "Mo 2.28 -1.24 0.00", "S 0.53 -2.27 1.51", "S 0.53 -2.27 -1.51", "S 3.85 -1.45 1.67", "S 3.85 -1.45 -1.67", "Mo 4.86 -0.01 0.00"]}, "notes_on_the_results": {"doubts": ["At the top an electronic state lies 0.06 eV under the one that the band followed. Its energy is given, though the structure isn't that state's own saddle."]}, "run_times": ["relaxation with r²SCAN+rVV10 in our DFT code (3 atoms): 6 s on 8 vCPUs (AMD EPYC).", "starting structures, relaxed by the learned potential PET-MAD-S 1.6 (120 atoms): 82 s on 4 vCPUs (AMD EPYC).", "relaxation with r²SCAN+rVV10 in our DFT code (120 atoms): 46 s on 16 vCPUs (AMD EPYC).", "r²SCAN+rVV10 relaxations in our DFT code, with searches for lower electronic states, 6 runs (120 to 121 atoms): 256 to 2,373 s each on 16 vCPUs (AMD EPYC, AMD EPYC 9755, Intel Xeon).", "a search for resting places and paths, by the learned potential PET-MAD-S 1.6 (121 atoms): 1,552 s on 8 vCPUs (AMD EPYC).", "r²SCAN+rVV10 climbing elastic band in our DFT code, with a search for lower electronic states at its top, 2 runs (121 atoms): 3,751 to 17,571 s each on 16 vCPUs (Intel Xeon).", "single points in our DFT code, with searches for lower electronic states, by r²SCAN+rVV10, rev-vdW-DF2, RPBE, 4 runs (1 to 121 atoms): 50 to 7,002 s each on 16 vCPUs (AMD EPYC, Intel Xeon).", "HSE06+rVV10 single point in our DFT code, started from r²SCAN+rVV10's, with searches for lower electronic states, 3 runs (1 to 121 atoms): 21 to 228 s each on one H100.", "single points in our DFT code, with searches for lower electronic states, by r²SCAN+rVV10 (120 atoms): 1,229 s on 16 vCPUs (AMD EPYC).", "HSE06+rVV10 single point in our DFT code, started from r²SCAN+rVV10's, with searches for lower electronic states (120 atoms): 126 s on one H200.", "r²SCAN+rVV10 relaxation of the solid metal in our DFT code (1 atoms): 23 s on 8 vCPUs (AMD EPYC)."]}